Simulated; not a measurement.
{"subject": "Segregation of Ge in place of Al to the (112)[1-10] symmetric tilt boundary of CuAl2 (θ phase)", "series": ["Guests in place of Al at the (112)[1-10] symmetric tilt boundary of CuAl2 (θ phase), in which the guest changes", "Ge in place of Al at the grain boundaries of CuAl2 (θ phase), in which the boundary changes"], "method": "Plane-wave PAW r²SCAN, at a cutoff of 450 eV, with no spin–orbit coupling, zero-point energy or entropy. The periodic cell has 138 sites and one guest for every 0.83 nm² of the boundary, 9.8 Å from its images. Its size is fixed, and its second boundary, whose atoms are held, is 12.1 Å away. The learned potential PET-MAD proposed forms at the boundary from 124 starts. r²SCAN relaxed 16 of those forms, mostly the likeliest to be lowest. The perfect crystal, in a cell of 96 sites, was searched likewise. Throughout, the perfect crystal included, the guest replaces one Al atom. It may prefer another sort of site, which isn't compared here. A guest beside a vacancy wasn't tried, and a large one may lie lower there. Relaxations ran to 0.015 eV/Å, looser than the program's default, on 6 k-points with a Gaussian smearing of 0.25 eV. Each energy is a single point on 31 k-points, at a smearing of 0.15 eV, with a search for lower electronic states, extrapolated to no smearing. In those the program solves a few k-points and interpolates to the rest, which isn't its default, and the search's trials take a coarser mesh. The other cells' meshes are about as dense. The other methods are such single points on r²SCAN's lowest structures, scaled to their own volume of CuAl2: PBEsol (360 eV, lengths × 1.0011) and RPBE (360 eV, lengths × 1.0199). Neighbours are an element's atoms up to 1.25 times as far as its nearest. A Bader charge is left out where the program warned that the basins are ill-defined. A segregation energy is a form's energy less that of the guest's lowest form in the perfect crystal, so a negative one means that the boundary binds it. Whether the guest would dissolve or precipitate isn't tested.", "known_errors": "In our tests on 6 cases in conducting compounds, twice the area moved the lowest segregation energy by 0.03 eV on average (3% of the mean size, and at most 0.05 eV), and the change in the work of separation by 0.02 eV on average (2% of the mean size, and at most 0.03 eV). Harder searches on other potentials found a form over 0.05 eV lower, in the bulk or at the boundary, in 1 of 20 random cases, and on the faces in 1 of 20. The wider cells were of NiAl, RuAl and TiN, the searches were in those, ZrN and TaN, and neither had a silicide or an antisite.", "lab_check": "Too few measurements could be compared to pass or fail our segregation energies in conducting compounds. Against the only one, a loosely measured free energy in NiAl, r²SCAN bound the guest too strongly, by 438% of the measured size.", "clean_boundary": {"method": "r²SCAN", "crystal": "θ phase", "disorientation_deg": 59.03, "energy_J_m2": 0.232, "excess_volume_A": 0.06, "work_of_separation_J_m2": 2.27, "roomiest_hole_radius_A": 2.33, "roomiest_hole_radius_in_the_bulk_A": 1.85, "repeat_in_coincidence_cells": 2, "found_by": "A search of 14,672 trials on interatomic potentials, ranked by the learned PET-MAD, varied the grains' slide, the boundary's number of atoms and its repeat, at the crystal's composition. r²SCAN relaxed the lowest candidates, and this is the lowest of those that ended soundly, or the simplest that ties with it."}, "in_the_perfect_crystal": [{"form": "in place of Al", "r²SCAN": {"site_without_the_guest": {"neighbours": "4 Cu at a mean 2.56 Å and 11 Al at a mean 3.04 Å", "Voronoi_volume_A3": 15.6}, "guest_to_neighbours_A": {"Cu": [2.57, 2.57, 2.57, 2.57], "Al": [2.6, 2.88, 2.88, 3.08, 3.08, 3.08, 3.09, 3.21, 3.22]}, "guest_Voronoi_volume_A3": 15.7, "largest_move_of_the_host_A": 0.05, "guest_Bader_charge_e": -0.66}}], "at_the_boundary": [{"form": "in place of Al, 1.7 Å from the plane (the roomiest site)", "such_places_per_nm2": 1.21, "r²SCAN": {"site_without_the_guest": {"neighbours": "3 Cu at a mean 2.65 Å and 9 Al at a mean 3.03 Å", "Voronoi_volume_A3": 17.6}, "guest_off_that_site_A": 0.71, "guest_to_neighbours_A": {"Cu": [2.43, 2.5], "Al": [2.62, 2.74, 2.78, 2.79, 2.84, 3.2, 3.2]}, "guest_Voronoi_volume_A3": 17.5, "largest_move_of_the_host_A": 0.24, "guest_Bader_charge_e": -1.0, "segregation_energy_eV": -0.04}}, {"form": "in place of Al, 0.2 Å from the plane", "such_places_per_nm2": 1.21, "r²SCAN": {"site_without_the_guest": {"neighbours": "3 Cu at a mean 2.46 Å and 9 Al at a mean 2.89 Å", "Voronoi_volume_A3": 14.9}, "guest_to_neighbours_A": {"Cu": [2.44, 2.46, 2.53], "Al": [2.56, 2.61, 2.87, 2.99, 3.0, 3.04, 3.08, 3.15]}, "guest_Voronoi_volume_A3": 15.3, "largest_move_of_the_host_A": 0.15, "segregation_energy_eV": 0.0}}, {"form": "in place of Al, 1.3 Å from the plane", "such_places_per_nm2": 1.21, "r²SCAN": {"site_without_the_guest": {"neighbours": "4 Cu at a mean 2.68 Å and 9 Al at a mean 2.99 Å", "Voronoi_volume_A3": 16.2}, "guest_off_that_site_A": 0.41, "guest_to_neighbours_A": {"Cu": [2.49, 2.49, 2.62], "Al": [2.68, 2.69, 2.79, 2.81, 2.98, 3.12, 3.24, 3.25]}, "guest_Voronoi_volume_A3": 16.1, "largest_move_of_the_host_A": 0.22, "guest_Bader_charge_e": -0.96, "segregation_energy_eV": 0.01}}, {"form": "in place of Al, 3.5 Å from the plane", "such_places_per_nm2": 1.21, "r²SCAN": {"site_without_the_guest": {"neighbours": "4 Cu at a mean 2.58 Å and 11 Al at a mean 3.04 Å", "Voronoi_volume_A3": 15.7}, "guest_to_neighbours_A": {"Cu": [2.55, 2.57, 2.61, 2.66], "Al": [2.59, 2.86, 2.9, 2.99, 3.04, 3.07, 3.21, 3.22]}, "guest_Voronoi_volume_A3": 15.9, "largest_move_of_the_host_A": 0.12, "segregation_energy_eV": 0.04}}, {"form": "in place of Al, 2.0 Å from the plane", "such_places_per_nm2": 1.21, "r²SCAN": {"site_without_the_guest": {"neighbours": "4 Cu at a mean 2.61 Å and 9 Al at a mean 2.98 Å", "Voronoi_volume_A3": 16.0}, "guest_to_neighbours_A": {"Cu": [2.5, 2.5, 2.57, 3.11], "Al": [2.64, 2.67, 2.75, 2.82, 3.1, 3.17, 3.2, 3.27, 3.27]}, "guest_Voronoi_volume_A3": 16.2, "largest_move_of_the_host_A": 0.18, "segregation_energy_eV": 0.05}}, {"form": "in place of Al, 0.2 Å from the plane", "such_places_per_nm2": 1.21, "r²SCAN": {"site_without_the_guest": {"neighbours": "5 Cu at a mean 2.62 Å and 6 Al at a mean 2.83 Å", "Voronoi_volume_A3": 15.3}, "guest_to_neighbours_A": {"Cu": [2.47, 2.52, 2.63, 2.73, 2.91], "Al": [2.56, 2.59, 2.68, 2.94, 3.12, 3.14]}, "guest_Voronoi_volume_A3": 15.6, "largest_move_of_the_host_A": 0.13, "guest_Bader_charge_e": -1.06, "segregation_energy_eV": 0.05}}, {"form": "in place of Al, 0.7 Å from the plane (the tightest site)", "such_places_per_nm2": 1.21, "r²SCAN": {"site_without_the_guest": {"neighbours": "6 Cu at a mean 2.57 Å and 6 Al at a mean 2.82 Å", "Voronoi_volume_A3": 13.7}, "guest_to_neighbours_A": {"Cu": [2.47, 2.5, 2.54, 2.61, 2.71, 2.8], "Al": [2.62, 2.7, 2.78, 2.87, 3.04, 3.15]}, "guest_Voronoi_volume_A3": 14.2, "largest_move_of_the_host_A": 0.1, "segregation_energy_eV": 0.37}}], "lowest_form": {"segregation_energy_eV": {"r²SCAN": -0.04, "PBEsol": 0.07, "RPBE": 0.03}, "agreement": "In PBEsol the guest prefers the bulk. In r²SCAN and RPBE the value is within 0.05 eV of zero. They span 0.11 eV, or 157% of the largest."}, "cohesion": {"method": "The cell is parted at the weakest cut that was found for the clean boundary (others may be as weak) by 13 Å of vacuum, with a dipole correction, and relaxed. The change in the work of separation is the guest's energy on the faces less that in its lowest form at the boundary (Rice and Wang's measure), so a positive one strengthens it and a negative one embrittles it. This is ideal brittle parting, with no plasticity, and it matters only as far as the guest gathers there. r²SCAN relaxed 4 of the potential's forms on the faces.", "lab_check": "Too few measurements could be compared to pass or fail our changes to cohesion in conducting compounds. r²SCAN had the right sign for 0 of 2 guests that mechanical tests find to strengthen NiAl's boundaries, or for 2 of 2 with the guest left where the cut finds it. No other compound was checked.", "doubts": ["Some of these results are doubtful; see the notes after them."], "with_the_guest_in_its_lowest_form_on_or_just_under_either_face": {"form": "in place of Al, in the outermost plane of a face that ends in Al", "r²SCAN": {"site_without_the_guest": {"neighbours": "3 Cu at a mean 2.51 Å and 3 Al at a mean 2.72 Å"}, "guest_to_neighbours_A": {"Cu": [2.41, 2.67, 2.67], "Al": [2.58, 2.58, 3.0]}, "largest_move_of_the_host_A": 0.07, "guest_Bader_charge_e": -0.89, "change_in_work_function_eV": 0.11, "segregation_energy_eV": -1.14}, "change_in_work_of_separation_eV_per_guest": {"r²SCAN": -1.1, "PBEsol": -1.01, "RPBE": -1.03}, "at_this_coverage": {"r²SCAN": {"J_m2": -0.21, "percent_of_the_clean_work": -9.4}}, "agreement": "The methods agree on the sign. In r²SCAN, PBEsol and RPBE it lowers the work of separation of the boundary. They span 0.09 eV, or 8% of the largest."}, "with_the_guest_left_where_that_cut_finds_it": {"form": "in place of Al, 1.2 Å beneath the outermost plane of a face that ends in Al, though open to the vacuum", "r²SCAN": {"site_without_the_guest": {"neighbours": "2 Cu at a mean 2.54 Å and 6 Al at a mean 2.81 Å"}, "guest_to_neighbours_A": {"Cu": [2.56, 2.57], "Al": [2.6, 2.66, 2.71, 2.77, 3.04, 3.11]}, "largest_move_of_the_host_A": 0.18, "guest_Bader_charge_e": -1.22, "change_in_work_function_eV": 0.01, "segregation_energy_eV": -0.47}, "change_in_work_of_separation_eV_per_guest": {"r²SCAN": -0.43, "PBEsol": -0.43, "RPBE": -0.41}, "at_this_coverage": {"r²SCAN": {"J_m2": -0.08, "percent_of_the_clean_work": -3.7}}, "agreement": "The methods agree on the sign. In r²SCAN, PBEsol and RPBE it lowers the work of this parting, which isn't the easiest. They span 0.02 eV, or 5% of the largest."}, "notes_on_the_results": {"doubts": ["So its faces are metastable, and the value of a guest that disturbs them is unsure by up to about 0.7 eV."]}}, "structure": {"about": "The lowest form at the boundary, relaxed in r²SCAN, in Å, from the guest outwards. The boundary is normal to z.", "cell": [[8.487, 4.875, 0.0], [0.0, 9.75, 0.0], [0.0, 0.0, 24.134]], "atoms": "Ge 0.00 0.00 0.00; Cu 2.14 1.14 -0.21; Cu -2.14 1.28 -0.21; Al -0.77 -2.03 1.47; Al 0.05 -2.50 -1.11; Al -1.30 0.03 -2.45; Al 1.44 -0.02 -2.39; Al 0.03 2.65 -1.02; Al -1.02 2.61 1.55; Al -2.94 -1.15 -0.55; Al 3.00 -1.27 -0.37; Al -2.08 0.14 2.87; Al 2.04 2.07 2.06; Cu -0.01 1.38 3.39; Al 0.77 -0.95 3.54; Al 2.19 -2.49 1.95; Cu 2.16 2.41 -2.34; Cu -2.05 2.44 -2.41; Cu -2.07 -2.46 -2.42; Cu 2.20 -2.48 -2.37; Cu -2.11 -3.53 -0.09; Cu -3.19 -1.91 1.76; Al -4.17 0.56 1.06; Al 4.19 0.65 1.06; Al 0.05 2.35 -3.81; Al 2.75 3.58 -0.20; Al 0.06 -2.52 -3.85; Al -4.18 1.14 -1.75; Cu 0.10 -3.53 3.23; Al 0.01 -4.78 0.58; Al 3.51 -0.95 3.58; Cu -2.07 -1.25 -4.51; Cu 2.19 -1.27 -4.45; Al 0.05 0.01 -5.13; Al -2.12 -2.33 4.14; Al 0.60 3.81 3.57; Al -4.19 -1.19 -3.08; Al -2.18 2.72 4.13; Al 2.10 1.32 4.82; Al -2.84 1.20 -4.50; Al 2.96 1.17 -4.45; Al -1.25 -4.83 -2.45; Cu 4.22 1.38 3.38; Al -0.81 0.12 5.52; Al 1.42 4.86 -2.36; Cu 2.09 4.83 2.00; Al -2.07 -4.68 2.57; Al -4.19 -3.72 -1.71; Cu 0.00 -2.35 5.46; Cu -0.05 2.54 5.55; Cu 2.17 3.59 -4.44; Cu -2.07 3.62 -4.50; Al 3.63 3.81 3.56; Al 2.11 -3.60 4.79; Cu 2.17 6.07 -0.21; Al -2.83 -3.68 -4.49; Al -2.71 -5.94 -0.48; Al -3.49 0.16 5.55; Al 2.09 -1.04 6.18; Cu 2.17 -0.06 -6.51; Cu -2.08 -0.04 -6.61; Al 1.37 2.33 -6.52; Al 0.07 4.88 -5.13; Al -1.28 2.34 -6.57; Al 1.39 -2.55 -6.53; Al -1.28 -2.50 -6.59; Al -0.80 -4.73 5.53; Cu 4.21 -2.31 5.55; Al -4.19 -1.35 -5.90; Cu 4.22 2.54 5.57; Al 2.10 3.85 6.20; Al -2.13 -2.42 6.95; Cu -0.03 -1.16 7.57; Al -2.16 2.48 6.96; Al 0.75 1.28 7.61; Cu -3.54 -6.71 1.66; Al 0.04 -0.10 -7.94; Al -4.17 -6.05 -3.05; Al 2.94 6.04 -4.46; Al -3.47 -4.72 5.56; Cu 4.19 6.26 3.37; Cu 2.18 4.80 -6.53; Al 0.74 -3.59 7.59; Cu -2.04 -4.90 -6.56; Cu -0.03 3.73 7.61; Al 3.44 1.31 7.63; Al -4.21 1.21 -7.26; Al -2.14 0.12 8.25; Cu 4.21 -1.12 7.64; Cu 2.19 1.11 -8.70; Al 2.79 -1.34 -8.51; Al -2.85 -1.40 -8.55; Cu -2.20 1.17 -8.80; Al -4.19 -3.71 -7.27; Al 0.08 4.68 -7.96; Al 2.09 -1.22 9.02; Cu 4.22 3.74 7.63; Al -4.18 -6.22 -5.89; Al 2.89 3.45 -8.50; Al 0.00 -2.52 -9.29; Cu -0.04 0.04 9.67; Al -0.03 2.27 -9.48; Al -2.15 -4.75 8.26; Cu -2.09 -3.74 -8.78; Al 2.10 3.66 9.03; Al -0.84 2.42 9.66; Al -0.83 -2.45 9.65; Cu 1.16 -0.46 -10.32; Al 3.44 6.18 7.63; Al -3.49 -2.39 9.71; Cu 4.22 0.06 9.73; Al -3.50 2.49 9.72; Al 2.08 1.30 10.35; Al -1.27 -0.22 -10.57; Cu 2.20 5.98 -8.70; Cu -0.04 -4.83 9.68; Al -2.71 -6.18 -8.50; Al 2.09 -3.56 10.34; Al -2.15 -0.14 11.04; Cu 1.44 4.32 -10.41; Al 2.19 1.84 -11.02; Al 2.10 -2.98 -11.02; Al 0.72 -1.30 11.58; Cu 4.22 4.95 9.71; Al -4.16 -4.48 -10.05; Al -1.07 -5.10 -10.54; Al -2.18 -2.59 -11.39; Cu 0.03 1.14 11.94; Al 4.21 5.01 -10.11; Al -2.09 2.40 -11.67; Al 0.68 3.55 11.57; Al -2.14 -4.90 11.06; Al 3.56 -1.11 11.82; Cu 0.03 -3.70 11.89; Cu 4.23 1.31 11.84; Al 3.50 3.72 11.73; Cu -4.13 -7.17 -10.13; Cu 4.23 6.15 11.84"}, "run_times": ["relaxations with the learned potential PET-MAD, which propose the guest's sites, 3 runs (96 to 138 atoms): 61 to 352 s each on 16 vCPUs (AMD EPYC).", "r²SCAN relaxation, 27 runs (96 to 138 atoms): 84 to 1,147 s each on 8 vCPUs (AMD EPYC, AMD EPYC 9755, Intel Xeon).", "r²SCAN single point, with a search for lower electronic states, in the DFT code, 2 runs (96 atoms): 375 to 386 s each on 8 vCPUs (AMD EPYC).", "PBEsol stresses of the perfect crystal, for its lattice, in the DFT code (6 atoms): 51 s on 16 vCPUs (AMD EPYC).", "PBEsol single point, with a search for lower electronic states, in the DFT code, 2 runs (96 atoms): 106 to 158 s each on 8 vCPUs (AMD EPYC).", "RPBE stresses of the perfect crystal, for its lattice, in the DFT code (6 atoms): 49 s on 16 vCPUs (AMD EPYC).", "RPBE single point, with a search for lower electronic states, in the DFT code, 2 runs (96 atoms): 114 to 138 s each on 8 vCPUs (AMD EPYC).", "r²SCAN single point, with a search for lower electronic states, in the DFT code (138 atoms): 32 s on one H100.", "r²SCAN single point, with a search for lower electronic states, in the DFT code, 9 runs (138 atoms): 261 to 1,839 s each on 16 vCPUs (AMD EPYC, Intel Xeon, Intel Xeon 6975P-C, Intel Xeon Platinum 8259CL).", "PBEsol single point, with a search for lower electronic states, in the DFT code, 3 runs (138 atoms): 225 to 570 s each on 16 vCPUs (AMD EPYC, Intel Xeon).", "PBEsol single point, with a search for lower electronic states, in the DFT code (138 atoms): 16 s on one H100.", "RPBE single point, with a search for lower electronic states, in the DFT code, 3 runs (138 atoms): 161 to 376 s each on 16 vCPUs (AMD EPYC, Intel Xeon).", "RPBE single point, with a search for lower electronic states, in the DFT code (138 atoms): 16 s on one H200.", "r²SCAN single point, with a search for lower electronic states, in the DFT code (138 atoms): 51 s on one H200.", "PBEsol single point, with a search for lower electronic states, in the DFT code (138 atoms): 28 s on one H200.", "RPBE single point, with a search for lower electronic states, in the DFT code (138 atoms): 23 s on one H100."]}